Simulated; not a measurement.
{"formula": "Cs3La2PuTe6", "space_group": "C2/m", "property": "electric field gradients and quadrupole couplings", "method": {"name": "r²SCAN+rVV10", "program": "dft", "known_error": "In our tests on 74 crystals, none a known magnet or with a U, 83 quadrupole couplings lay typically 10% from the measured ones, but small ones can be far off, and in four salts with nearly degenerate d orbitals Fe's Mössbauer splittings were mostly 1.6 to 3 times too large."}, "notes": ["The gradients are for atoms at rest. Vzz is the tensor's principal value of largest size. A coupling is the size of eQVzz/h, for the isotope's tabulated quadrupole moment Q (Stone, IAEA, INDC(NDS)-0833, 2021). A site's number counts its element's sites in the structure's order.", "Spin–orbit coupling is left out, which can move the gradients at and beside Pu and Te. In our tests it moved some heavy elements' by next to nothing, and Bi's in Bi₂Se₃ by over half.", "The gradients are those of the magnetic state, whose order, uneven filling of the orbitals or slight distortion can give a site a gradient or an asymmetry that the structure's symmetry forbids. Where it makes a site's atoms differ, the largest is given. An NQR line leaves out the hyperfine field of that order, which would split it.", "The remaining notes are on the crystal's structure and ground state.", "A partly filled 5f shell has several states in r²SCAN, and a calculation can end in one that is up to 0.1 eV per atom above the lowest, with another gap and another ranking of the magnetic orders.", "With moments on an open 5f shell, the gap in r²SCAN+rVV10 was typically one to two thirds of HSE06's in our tests, both without spin–orbit coupling, which may narrow them.", "r²SCAN+rVV10 can choose the wrong magnetic order, or give one to a crystal that really has none."], "caution": "Some of these results are doubtful; see the notes after them.", "values": {"sites": {"Cs1": {"Vzz_1e21_V_per_m2": -8.51, "asymmetry": 0.02, "isotope": "133Cs", "quadrupole_coupling_size_MHz": 0.706, "highest_NQR_line_MHz": 0.151}, "Cs2": {"Vzz_1e21_V_per_m2": -8.4, "asymmetry": 0.01, "isotope": "133Cs", "quadrupole_coupling_size_MHz": 0.697, "highest_NQR_line_MHz": 0.149}, "La": {"Vzz_1e21_V_per_m2": 2.5, "asymmetry": 0.04, "Vzz_axis": "at 57° to its shortest bond (to Te)", "isotope": "139La", "quadrupole_coupling_size_MHz": 12.4, "highest_NQR_line_MHz": 2.67}, "Pu": {"Vzz_1e21_V_per_m2": null}, "Te1": {"Vzz_1e21_V_per_m2": 1.02, "asymmetry": 0.97}, "Te2": {"Vzz_1e21_V_per_m2": 2.22, "asymmetry": 0.24}}}, "structure": {"cell": {"a": 8.149, "b": 14.063, "c": 9.244, "beta": 107.07}, "sites": [["Cs", "2a", 0, 0, 0], ["Cs", "4g", 0, 0.3311, 0], ["La", "4h", 0, 0.1664, 0.5], ["Pu", "2d", 0, 0.5, 0.5], ["Te", "4i", 0.2384, 0, 0.6977], ["Te", "8j", 0.2291, 0.3365, 0.6963]], "relaxed_in": "r²SCAN+rVV10", "starting_structure": "a calculated one from the Alexandria database"}, "ground_state": {"method": "r²SCAN+rVV10", "program": "dft", "energy_above_hull_meV_per_atom": 0, "magnetic_order": "ferromagnetic", "kind_of_order_is_decided_in_this_method": false}, "notes_on_the_results": {"notes": ["In 10²¹ V/m², Vzz comes out as +6.77 (asymmetry 0.62) at Pu. That isn't given as a value, since the f shell may be partly filled, and this calculation can't be relied on for which of its orbitals are filled.", "Where the asymmetry is near 1, Vzz's sign and axis say little.", "The remaining notes are on the crystal's structure and ground state.", "The ground state's moments on plutonium are the spins alone, without the orbital moments that spin–orbit coupling brings. The real moments on plutonium, and their order, may be quite different, or they may vanish.", "The magnetic order is undecided, since the lowest states are too close to rank with confidence.", "The gap depends on the order: in r²SCAN+rVV10 and on the same k-points, another state, with opposed spins and no net moment, has a gap that is 0.09 eV wider."]}, "run_times": {"this_property": ["r²SCAN+rVV10 single point with electric field gradients (12 atoms, 144 k-points, spin-polarised): 3.7 min on 16 vCPUs (Intel Xeon)."]}}